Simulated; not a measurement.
{"formula": "YSc2Zn2", "space_group": "Cmcm", "property": "electric field gradients and quadrupole couplings", "method": {"name": "r²SCAN", "program": "dft", "known_error": "In our tests on 74 crystals, 83 quadrupole couplings of various elements lay typically 10% from the measured ones, and within 25% four times in five, though small ones can be far off."}, "notes": ["The gradients are for atoms at rest. Vzz is the tensor's principal value of largest size. A coupling is the size of eQVzz/h, for the isotope's tabulated quadrupole moment Q (Stone, IAEA, INDC(NDS)-0833, 2021). A site's number counts its element's sites in the structure's order."], "caution": "Some of these results are doubtful; see the notes after them.", "values": {"sites": {"Y": {"Vzz_1e21_V_per_m2": 2.7, "asymmetry": 0.3}, "Sc1": {"Vzz_1e21_V_per_m2": 3.28, "asymmetry": 0.09, "Vzz_axis": "along c", "isotope": "45Sc", "quadrupole_coupling_size_MHz": 17.5, "highest_NQR_line_MHz": 3.74}, "Sc2": {"Vzz_1e21_V_per_m2": 0.61, "asymmetry": 0.06, "Vzz_axis": "along c", "isotope": "45Sc", "quadrupole_coupling_size_MHz": 3.27, "highest_NQR_line_MHz": 0.7}, "Zn1": {"Vzz_1e21_V_per_m2": -0.13, "asymmetry": 0.36, "isotope": "67Zn", "quadrupole_coupling_size_MHz": 0.394, "highest_NQR_line_MHz": 0.115}, "Zn2": {"Vzz_1e21_V_per_m2": -0.41, "asymmetry": 0.84, "isotope": "67Zn", "quadrupole_coupling_size_MHz": 1.22, "highest_NQR_line_MHz": 0.331}}}, "structure": {"cell": {"a": 3.439, "b": 25.271, "c": 4.92}, "sites": [["Y", "4c", 0, 0.1438, 0.25], ["Sc", "4c", 0, 0.7671, 0.25], ["Sc", "4c", 0, 0.9533, 0.25], ["Zn", "4c", 0, 0.3595, 0.25], ["Zn", "4c", 0, 0.544, 0.25]], "relaxed_in": "r²SCAN", "starting_structure": "a calculated one from the Alexandria database"}, "ground_state": {"method": "r²SCAN", "program": "dft", "energy_above_hull_meV_per_atom": 43, "magnetic_order": "none"}, "notes_on_the_results": {"notes": ["At Y, Zn1 and Zn2, a coarser mesh of k-points may change the gradient by up to a quarter, or by 0.04 × 10²¹ V/m² where it is small.", "Where the asymmetry is near 1, Vzz's sign and axis say little."]}, "run_times": {"this_property": ["r²SCAN single point with electric field gradients, 2 runs (10 atoms): 20 s (1,120 k-points) and 26 s (2,340 k-points) on 16 vCPUs (AMD EPYC)."]}}